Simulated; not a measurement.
{"material": "amorphous B₆₀N₂₇H₈Si₅ at 2.475 g/cm³", "family": "covalent amorphous films", "design": {"base": "B", "second": "N", "second_percent": 27, "third": "Si", "third_percent": 5, "fourth": "H", "fourth_percent": 8, "packing": 86}, "nominal_atomic_percent": {"B": 60.0, "H": 8.0, "N": 27.0, "Si": 5.0}, "method": "One cell of this glass, which learned potentials quenched from the melt and DFT then relaxed. One cell's values scatter about the glass's. Springs hindered gas molecules from forming while it was hot, and where there is Si they also hinder any O from bonding to C or H. The density is an input. So fast a quench leaves far more dangling bonds than a real film has, and the composition may really crystallise or unmix. VASP then calculated the cells in r²SCAN+rVV10 at one k-point, without spin. A learned potential proposes how the ions follow a strain or a field, and directions in which it slides are pinned. That can leave one cell's modulus a fifth too high. The moduli are Voigt's averages, an upper bound. Neighbours are counted within 0.4 Å of the sum of their covalent radii but not across four-membered rings, and their means are over the atoms other than hydrogen. The mean bond length averages each kind of bond's median, and leaves out bonds to hydrogen. The formation energy is from the elements' crystals and molecules, with no correction. The electrons' responses are plain r²SCAN's. The spectrum is of independent electrons on a finer mesh, with the empty bands raised by HSE06's shift. The index is at 633 nm, from ε∞ in a finite field, with that spectrum's dispersion.", "check_against_measurements": {"summary": "Against measurements on deposited films, at their measured densities, this method's mean error, and its root-mean-square error in a change, were: Young's modulus 15% high and 31% (9 cases, and 4 with no value); index 31% high and 76% (10 cases, and 7 with no value); dielectric constant κ 4% low and 23% (13 cases, and 1 with no value). Over amorphous materials of all sorts, they were 1% high and 2% for 50 bond lengths, and 1% high and 13% for 53 coordination numbers. The index did no better than predicting no change. No formation energy or thermal conductivity was compared.", "properties": {"Young's modulus": {"bar": "missed, with an error in a change of 31%, against a bar of 22% and 143% for predicting no change", "least_change_taken_as_resolved": "37%"}, "dielectric constant κ": {"bar": "missed, with an error in a change of 23%, against a bar of 15% and 40% for predicting no change", "least_change_taken_as_resolved": "27%"}, "mean bond length": {"bar": "missed, with an error in a change of 2.7% among films, against a bar of 2% and 22% for predicting no change", "least_change_taken_as_resolved": "4%"}, "mean coordination number": {"bar": "missed, with an error in a change of 13% (15% among films), against a bar of 10% and 69% for predicting no change", "least_change_taken_as_resolved": "17%"}}, "failed": {"refractive index": "an error in a change of 76%, against a bar of 3.5% and 18% for predicting no change"}}, "atoms_in_the_cell": {"B": 63, "H": 9, "N": 28, "Si": 5}, "density_g_per_cm3": 2.475, "youngs_modulus_gpa": 302.737, "mean_coordination": 4.344, "mean_bond_length_angstrom": 1.667, "formation_energy_ev_per_atom": -0.379, "pressure_gpa": 2.675, "bulk_modulus_gpa": 187.057, "shear_modulus_gpa": 123.038, "failures": [], "structure_from_the_learned_potential": {"cubic_cell_side_angstrom": 9.361, "positions_angstrom": {"B": [[7.914, 0.216, 5.003], [6.28, 3.924, 8.935], [7.812, 1.399, 6.369], [1.491, 7.133, 5.829], [4.371, 7.316, 0.275], [3.89, 2.301, 3.49], [8.081, 3.516, 4.574], [4.894, 7.277, 7.239], [0.82, 0.766, 4.161], [0.033, 1.977, 3.162], [3.683, 2.991, 5.029], [1.637, 8.308, 4.523], [1.197, 8.49, 2.02], [5.071, 3.521, 3.956], [3.846, 5.528, 3.767], [0.613, 5.475, 9.21], [6.498, 2.797, 4.558], [3.474, 7.585, 2.699], [4.948, 0.503, 5.562], [6.856, 8.745, 3.927], [6.229, 0.977, 4.412], [5.673, 2.061, 3.156], [6.136, 1.744, 5.941], [8.338, 5.825, 8.663], [6.838, 5.83, 1.006], [2.003, 3.738, 3.516], [5.556, 8.691, 1.897], [2.122, 0.548, 5.149], [2.856, 5.978, 8.343], [8.433, 2.821, 7.524], [6.307, 7.05, 4.63], [4.941, 4.311, 1.645], [2.469, 8.479, 6.042], [7.575, 4.281, 7.922], [9.044, 2.76, 5.97], [5.086, 8.3, 4.433], [8.624, 6.692, 2.492], [4.857, 6.772, 5.616], [6.822, 7.98, 8.904], [1.711, 3.862, 8.084], [4.404, 2.394, 0.166], [8.8, 1.671, 4.77], [1.536, 6.156, 3.149], [1.113, 8.29, 7.325], [9.12, 4.369, 3.442], [4.588, 0.736, 3.626], [0.968, 2.573, 7.309], [6.306, 5.843, 3.38], [1.585, 7.89, 8.895], [4.154, 8.352, 6.071], [7.784, 5.648, 6.954], [2.581, 0.687, 0.613], [4.33, 2.002, 6.261], [3.545, 1.298, 4.854], [6.725, 6.922, 6.399], [1.347, 2.182, 5.647], [7.788, 7.852, 5.093], [1.08, 0.815, 2.4], [4.758, 0.117, 8.805], [5.256, 9.044, 7.253], [8.189, 4.204, 6.263], [5.285, 3.349, 5.72], [2.99, 2.645, 2.094]], "H": [[5.531, 4.232, 6.447], [8.629, 7.137, 4.594], [6.169, 2.117, 2.081], [3.974, 6.767, 3.513], [3.093, 6.132, 1.277], [0.892, 0.122, 7.055], [8.269, 3.444, 0.938], [5.868, 2.088, 8.075], [3.734, 1.953, 7.265]], "N": [[4.095, 6.738, 8.367], [2.501, 5.119, 3.271], [9.159, 7.901, 1.945], [7.776, 9.164, 9.155], [5.583, 2.701, 8.825], [6.274, 7.96, 7.462], [0.054, 1.967, 8.439], [2.054, 1.66, 1.553], [2.634, 4.797, 7.53], [2.199, 3.478, 5.064], [6.813, 8.866, 2.422], [5.937, 4.733, 0.728], [0.156, 5.761, 3.117], [7.323, 6.668, 9.332], [3.746, 6.891, 1.435], [0.659, 3.345, 2.899], [4.482, 8.695, 2.995], [1.112, 4.103, 0.016], [7.242, 6.095, 2.361], [1.689, 6.429, 9.105], [3.951, 3.312, 1.208], [3.808, 1.066, 9.33], [5.361, 8.452, 0.413], [3.956, 5.71, 5.208], [1.997, 7.643, 3.113], [1.899, 8.774, 0.6], [5.089, 4.849, 3.099], [9.018, 1.337, 1.841]], "Si": [[0.216, 2.785, 0.758], [2.444, 5.245, 5.882], [9.032, 7.031, 6.443], [8.686, 0.453, 7.885], [8.183, 9.207, 1.461]]}}, "structure_relaxed_by_dft": {"cubic_cell_side_angstrom": 9.361, "positions_angstrom": {"B": [[8.187, 0.137, 5.038], [6.291, 3.924, 8.945], [7.759, 1.445, 6.365], [1.493, 7.079, 5.806], [4.394, 7.325, 0.292], [3.825, 2.307, 3.474], [8.075, 3.407, 4.426], [4.896, 7.29, 7.239], [0.631, 0.595, 4.26], [0.022, 2.031, 3.204], [3.66, 2.993, 5.021], [1.584, 8.265, 4.523], [1.199, 8.495, 1.994], [5.044, 3.521, 3.925], [3.85, 5.546, 3.769], [0.623, 5.51, 9.157], [6.48, 2.785, 4.485], [3.48, 7.578, 2.7], [4.926, 0.513, 5.481], [6.915, 8.763, 3.944], [6.201, 0.974, 4.375], [5.593, 2.043, 3.128], [6.131, 1.759, 5.9], [8.371, 5.964, 8.565], [6.82, 5.848, 0.984], [1.948, 3.834, 3.643], [5.579, 8.711, 1.91], [2.047, 0.527, 5.262], [2.902, 5.962, 8.366], [8.48, 2.893, 7.537], [6.324, 7.062, 4.618], [4.928, 4.332, 1.629], [2.533, 8.42, 5.978], [7.602, 4.291, 7.972], [8.985, 2.857, 5.957], [5.135, 8.316, 4.442], [8.615, 6.693, 2.463], [4.929, 6.76, 5.617], [6.803, 8.013, 8.914], [1.831, 3.817, 8.147], [4.392, 2.42, 0.152], [8.882, 1.746, 4.812], [1.527, 6.165, 3.139], [1.369, 8.242, 7.231], [9.112, 4.375, 3.409], [4.528, 0.739, 3.635], [1.135, 2.472, 7.39], [6.305, 5.854, 3.359], [1.682, 7.9, 8.85], [4.186, 8.349, 6.037], [7.601, 5.629, 6.958], [2.553, 0.711, 0.596], [4.348, 1.994, 6.254], [3.471, 1.302, 4.881], [6.665, 6.933, 6.388], [1.272, 2.203, 5.702], [7.846, 7.805, 5.116], [1.035, 0.804, 2.399], [4.728, 0.128, 8.817], [5.206, 9.04, 7.26], [8.269, 4.281, 6.4], [5.291, 3.339, 5.683], [3.018, 2.612, 2.035]], "H": [[5.53, 4.219, 6.414], [8.627, 7.066, 4.573], [6.048, 2.056, 2.031], [3.976, 6.779, 3.547], [3.114, 6.129, 1.278], [0.342, 9.081, 7.099], [8.328, 3.488, 0.976], [5.897, 2.079, 8.092], [3.771, 1.962, 7.271]], "N": [[4.114, 6.768, 8.372], [2.507, 5.134, 3.273], [9.17, 7.876, 1.891], [7.755, 9.211, 9.169], [5.6, 2.694, 8.837], [6.285, 8.02, 7.45], [0.119, 1.98, 8.445], [1.971, 1.719, 1.508], [2.735, 4.766, 7.561], [2.181, 3.531, 5.122], [6.841, 8.862, 2.433], [5.917, 4.748, 0.709], [0.148, 5.754, 3.1], [7.318, 6.71, 9.329], [3.779, 6.877, 1.448], [0.734, 3.354, 2.954], [4.493, 8.701, 2.995], [1.119, 4.134, 0.008], [7.242, 6.089, 2.335], [1.729, 6.432, 9.074], [3.919, 3.351, 1.174], [3.801, 1.083, 9.36], [5.366, 8.474, 0.425], [3.998, 5.701, 5.218], [1.997, 7.642, 3.09], [1.904, 8.79, 0.574], [5.078, 4.856, 3.082], [8.985, 1.37, 1.884]], "Si": [[0.27, 2.795, 0.782], [2.512, 5.251, 5.938], [9.045, 6.837, 6.485], [8.563, 0.588, 7.915], [8.203, 9.206, 1.468]]}}, "run_times": ["melt and quenches on learned NEPs in LAMMPS, and an anneal on PET-MAD-S 1.6, 6 runs (103 to 108 atoms): 3,476 to 4,689 s each on 4 vCPUs (AMD EPYC, Intel Xeon).", "r²SCAN+rVV10 relaxation in VASP, 6 runs (103 to 108 atoms): 431 to 1,007 s each on 16 vCPUs (AMD EPYC).", "r²SCAN response to a field in VASP, 4 runs (103 to 108 atoms): 410 to 1,086 s each on 16 vCPUs (AMD EPYC, Intel Xeon).", "r²SCAN+rVV10 force constants in VASP, with no result, 3 runs: 361 to 559 s each on 16 vCPUs (AMD EPYC).", "r²SCAN+rVV10 elastic constants in VASP, with no result: 499 s on 16 vCPUs (AMD EPYC).", "HSE06 levels in VASP, 4 runs (103 to 108 atoms): 48 to 86 s each on 16 vCPUs (AMD EPYC, Intel Xeon).", "r²SCAN optical spectrum in VASP, 4 runs (103 to 108 atoms): 163 to 336 s each on 16 vCPUs (AMD EPYC).", "r²SCAN+rVV10 force constants in VASP (108 atoms): 430 s on 16 vCPUs (AMD EPYC).", "r²SCAN+rVV10 elastic constants in VASP, 5 runs (103 to 108 atoms): 856 to 1,697 s each on 16 vCPUs (AMD EPYC)."]}